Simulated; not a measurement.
{"formula": "Y2CuFeO6", "space_group": "P2_1/c", "property": "refractive index and optical absorption", "method": {"name": "r²SCAN+U by independent particles, moved to HSE06's gap, without excitons, local fields, phonons or spin–orbit coupling", "program": "dft", "known_error": "We have no test on magnets, and in our tests on 54 other crystals with direct gaps over 1.2 eV, it missed the refractive index measured below the gap by 3% on average."}, "notes": ["In a magnet one shift for all transitions is crude, and those within an ion's own shell, which colour many such crystals, are missing.", "The onsets share the error of HSE06's gap. In our tests on 44 magnetic insulators of 3d metals, HSE06 missed the measured gap, mostly an edge of absorption, by 0.7 eV on average, and was usually too wide.", "Coordinates of k are in the reciprocal axes of the conventional cell.", "The remaining notes are on the crystal's structure and ground state.", "r²SCAN binds monovalent Cu in oxides too weakly against divalent Cu and the metal, by about 0.1 eV for each Cu atom in our test against measurement. So it makes Cu₂O unstable against CuO and Cu, though the real one is stable.", "r²SCAN+U can choose the wrong magnetic order, or give one to a crystal that really has none."], "caution": "The crystal's structure or ground state is in some doubt; see the notes after the results.", "structure": {"cell": {"a": 5.246, "b": 5.57, "c": 9.153, "beta": 124.63}, "sites": [["Y", "4e", 0.2309, 0.0713, 0.7497], ["Cu", "2a", 0, 0, 0], ["Fe", "2d", 0.5, 0, 0.5], ["O", "4e", 0.1411, 0.1955, 0.4463], ["O", "4e", 0.2523, 0.6984, 0.445], ["O", "4e", 0.3563, 0.0351, 0.25]], "relaxed_in": "r²SCAN+U (U = 2.5 eV on Fe)", "starting_structure": "a calculated one from the Alexandria database"}, "values": {"refractive_index_at_long_wavelengths": 2.7, "electronic_permittivity": 7.31, "refractive_index_at_589_nm": 3.85, "refractive_index_at_589_nm_by_polarisation": {"along b": 3.41, "at 6° from a": 3.76, "nearly perpendicular to the ab plane": 4.54}, "birefringence_at_long_wavelengths": 0.121, "birefringence_at_589_nm": 1.137, "abbe_number": null, "onset_of_direct_absorption_at_1_per_μm_eV": 1.87, "onset_above_band_gap_eV": 0.2, "onset_of_direct_absorption_at_10_per_μm_eV": 1.96, "direct_absorption_at_589_nm_per_μm": 47, "efficiency_of_an_ideal_solar_cell_0.5_μm_thick_by_direct_absorption_percent": 22.2}, "ground_state": {"method": "r²SCAN+U", "program": "dft", "energy_above_hull_meV_per_atom": 8, "magnetic_order": "ferrimagnetic"}, "notes_on_the_results": {"notes": ["Every transition is moved up by 0.89 eV, which makes the least direct gap 1.87 eV, as in HSE06. The band gap in HSE06 is 1.67 eV, and without phonons nothing is absorbed between the two.", "The transition across r²SCAN+U's least direct gap, at the zone-boundary point k = (0, 0.5, 0.5), is weak: its Kane energy 2|p|²/m is 0.79 eV, as a mean over polarisations. Several states lie at each end, and the Kane energy is summed over those at one end. The first transition at that point whose mean Kane energy is 1 eV or more lies 0.22 eV higher. But absorption is strong just above that gap, so the transition across the least direct gap doesn't describe the edge.", "The polarisations' onsets lie close together: their spread, from where one reaches 1 per μm to where all do, is 0.05 eV.", "Up to 9 eV, the mean ε₂, smoothed, has peaks of 13 at 2.1 eV, 3.6 at 4.0 eV and 5.1 at 5.1 eV.", "Light of 589 nm lies above the direct gap, so the index there is the real part of a complex one, which we haven't tested and which can change fast with the wavelength. The mean index doesn't rise from 656 nm to 486, where it is 4.01 and 2.08, so it has no Abbe number.", "Sunlight (AM1.5G) offers 23.3 mA/cm² above the band gap of 1.67 eV, of which a film 500 nm thick on a mirror, with no reflection at its front, absorbs 17.6 by direct transitions. With only the radiative loss of a perfect absorber with that gap, a film's efficiency would be 22.2%.", "The remaining notes are on the crystal's structure and ground state.", "The crystal has moments on Cu, which has no U, and in our tests on such compounds the gap in r²SCAN+U was typically a third of HSE06's."]}, "run_times": {"this_property": ["HSE06 single point with band energies (20 atoms, 36 k-points, bands at 10 k-points, spin-polarised): 86 s on 16 vCPUs (AMD EPYC).", "r²SCAN+U single point with independent-particle optics, 2 runs (20 atoms, 200 k-points, spin-polarised): 48 s (1 k-point for the optics, 55 empty bands) and 17 min (82 empty bands) on 16 vCPUs (AMD EPYC).", "Together these used 5.1 vCPU-hours."]}}